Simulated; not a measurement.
{"formula": "Sr2B5O9(OH)·H2O", "space_group": "P1", "property": "piezoelectric response", "method": {"name": "r²SCAN, from the Berry phases and stresses of strained cells, the Born charges and the vibrations at Γ, at 0 K", "program": "dft", "known_error": "In our tests of r²SCAN on three crystals like wurtzite, d₃₃ was 2 to 20% from the measured one, and a soft crystal's coefficients, or those whose electrons' and atoms' parts largely cancel, can be much further off."}, "notes": ["The H nuclei's zero-point motion is left out, and can change the response greatly where a hydrogen bond is short or a group of atoms turns easily.", "The coefficients are the independent ones of one domain, in Voigt's notation, with x along a and y in the plane of a and b. e is for a held strain, and d for a free crystal. Both change sign in the inverted crystal.", "The remaining notes are on the crystal's structure and ground state.", "The gap in r²SCAN is typically 20 to 30% too narrow, by our tests."], "structure": {"cell": {"a": 6.495, "b": 6.512, "c": 11.329, "alpha": 88.33, "beta": 86.12, "gamma": 61.37}, "sites": [["Sr", "1a", 0, 0, 0], ["Sr", "1a", 0.0033, 0.813, 0.4759], ["Sr", "1a", 0.4132, 0.9532, 0.6879], ["Sr", "1a", 0.4126, 0.4544, 0.1946], ["H", "1a", 0.925, 0.6468, 0.7259], ["H", "1a", 0.9633, 0.2597, 0.2273], ["H", "1a", 0.8685, 0.2076, 0.7617], ["H", "1a", 0.8976, 0.7481, 0.2353], ["H", "1a", 0.9232, 0.9395, 0.7349], ["H", "1a", 0.9198, 1.0316, 0.233], ["B", "1a", 0.3119, 0.3432, 0.9563], ["B", "1a", 0.353, 0.1617, 0.4163], ["B", "1a", 0.4028, 0.4138, 0.7477], ["B", "1a", 0.4158, 0.9181, 0.2393], ["B", "1a", 0.4949, 0.6029, 0.9089], ["B", "1a", 0.493, 0.4109, 0.5218], ["B", "1a", 0.5301, 0.9153, 0.0144], ["B", "1a", 0.5754, 0.7247, 0.4329], ["B", "1a", 0.8715, 0.5236, 0.9949], ["B", "1a", 0.9055, 0.3313, 0.4746], ["O", "1a", 0.0163, 0.7919, 0.2487], ["O", "1a", 0.0963, 0.3571, 0.0148], ["O", "1a", 0.1381, 0.1691, 0.4789], ["O", "1a", 0.3097, 0.3139, 0.8276], ["O", "1a", 0.3185, 0.5623, 0.9772], ["O", "1a", 0.3363, 0.1367, 0.2852], ["O", "1a", 0.3727, 0.372, 0.4266], ["O", "1a", 0.3987, 0.3584, 0.6333], ["O", "1a", 0.4004, 0.881, 0.1228], ["O", "1a", 0.4413, 0.8475, 0.9156], ["O", "1a", 0.441, 0.6571, 0.5192], ["O", "1a", 0.497, 0.5499, 0.7811], ["O", "1a", 0.5033, 0.7252, 0.3109], ["O", "1a", 0.5109, 0.1457, 0.0079], ["O", "1a", 0.5511, 0.9525, 0.4603], ["O", "1a", 0.7306, 0.4449, 0.9512], ["O", "1a", 0.7499, 0.2541, 0.5118], ["O", "1a", 0.7867, 0.7529, 0.0234], ["O", "1a", 0.8305, 0.5535, 0.4344], ["O", "1a", 0.8507, 0.2111, 0.2076], ["O", "1a", 0.8512, 0.7934, 0.6846], ["O", "1a", 0.9887, 0.0471, 0.7706]], "relaxed_in": "r²SCAN", "starting_structure": "a measured one from the Crystallography Open Database"}, "values": {"largest_longitudinal_e_C_per_m2": 0.48, "largest_longitudinal_d_pC_per_N": 4.9, "largest_shear_d_pC_per_N": 6.8, "size_of_hydrostatic_d_pC_per_N": 2.4, "largest_longitudinal_g_mV_m_per_N": 70.8, "largest_thickness_coupling_k2_percent": 2.5, "largest_shear_thickness_coupling_k2_percent": 2.4, "largest_clamped_film_e31f_C_per_m2": 0.32, "largest_harvesting_figure_GPa": 1.6, "e_C_per_m2": {"e11": 0.36, "e12": 0.0, "e13": 0.1, "e14": 0.1, "e15": 0.09, "e16": -0.21, "e21": -0.15, "e22": 0.18, "e23": 0.08, "e24": 0.07, "e25": 0.05, "e26": 0.05, "e31": 0.05, "e32": 0.1, "e33": -0.12, "e34": 0.04, "e35": 0.14, "e36": 0.07}, "d_pC_per_N": {"d11": 3.1, "d12": -0.8, "d13": 0.1, "d14": 0.9, "d15": 3.5, "d16": -3.3, "d21": -2.0, "d22": 1.4, "d23": 0.4, "d24": 1.8, "d25": 0.5, "d26": 0.5, "d31": 0.6, "d32": 0.5, "d33": -1.4, "d34": -0.3, "d35": 5.4, "d36": 0.8}}, "ground_state": {"method": "r²SCAN", "program": "dft", "energy_above_hull_meV_per_atom": 0, "magnetic_order": "none"}, "notes_on_the_results": {"notes": ["Elastic constants, with the atoms free and no field: C₁₁ = 124, C₁₂ = 52.5, C₁₃ = 28.9, C₂₂ = 193, C₂₃ = 29.5, C₃₃ = 143, C₄₄ = 39.3, C₅₅ = 28.8 and C₆₆ = 65.9 GPa, among others.", "The longitudinal e is largest in size along (x, y, z) = (0.94, −0.33, 0.12), at +0.48 C/m². Of that, −0.14 comes from the electrons with the atoms held, and +0.62 from the atoms' shifts.", "A plate's most nearly longitudinal thickness vibration has a coupling k² of up to 2.5%, with the plate's normal along (x, y, z) = (0.93, −0.20, 0.30). Along it, the static permittivity with the cell held is 7.6, and the stiffness against stretching is 118 GPa. A shear thickness vibration's k² is up to 2.4%, with the normal along (x, y, z) = (−0.62, 0.78, 0.00). Its motion is along (x, y, z) = (0.83, 0.55, −0.12), with an e of 0.29 C/m² in size and a stiffness at zero field of 54.6 GPa. The static permittivity along that normal is 7.0.", "In a film that its substrate holds in the plane, the transverse coefficient e₃₁,f, which is the charge on its faces for a stretch in the plane, is up to 0.32 C/m² in size, with the film's normal along (x, y, z) = (−0.93, 0.35, 0.11). With that normal, e₃₁,f is +0.32 C/m² for a stretch along (x, y, z) = (0.33, 0.93, −0.17), against −0.04 for one across that. Of the +0.32, −0.07 comes from the electrons with the atoms held, and +0.39 from the atoms' shifts. The harvesting figure e₃₁,f²/ε is up to 1.6 GPa, with the normal along (x, y, z) = (−0.93, 0.35, 0.11), where the film's relative permittivity is 7.6.", "In size, the largest longitudinal d is 4.9 pC/N, along (x, y, z) = (0.88, −0.22, 0.41). The largest voltage coefficient g of a plate with electrodes on its faces, which is d over the free crystal's permittivity, both along its normal, is 70.8 mV m/N, along (x, y, z) = (0.89, −0.26, 0.37). The largest shear coefficient of any cut is 6.8 pC/N in size, with the field along (x, y, z) = (0.33, −0.10, 0.94), and the shear in a plane that contains the field. The hydrostatic coefficient, which is the polarisation that an equal pressure on all sides gives, is 2.4 pC/N in size."]}, "run_times": {"this_property": ["r²SCAN DFPT Γ-point phonons, permittivity and Born charges with their ground state (42 atoms, 24 k-points, further k-points of its own for the field's response): 2.0 min on 16 vCPUs (AMD EPYC).", "r²SCAN single point with Berry-phase polarisation, 13 runs (42 atoms, 48 k-points): 12 to 32 s each on 16 vCPUs, summing to 4.3 min.", "Together these used 1.7 vCPU-hours."]}}